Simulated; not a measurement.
{"formula": "La3HfBi5", "space_group": "P6_3/mcm", "property": "dilute substitutional solute", "of": {"solute": "Cu"}, "method": {"name": "r²SCAN+rVV10 supercell, relaxed in a fixed cell and corrected for its strain", "program": "dft", "known_error": "In pure non-magnetic metals, plain r²SCAN missed 22 measured heats of solution by 0.13 eV on average and up to 0.5, 32 changes of volume by 0.6 Å³ and up to 3.8, with transition metals' the worst, and 18 bindings with a vacancy by 0.07 eV and up to 0.2, and all three heats at saturation were 0.3 to 0.7 eV too high; no compound was checked."}, "notes": ["One atom of Cu took the place of one of Hf or Bi or La in a supercell of 54 atoms that repeats every 9.8 Å, and the atoms were relaxed in the fixed cell. Each of four unlike sites was calculated.", "An element's sites are numbered in the order in which the structure lists them.", "The values leave out spin–orbit coupling."], "caution": "Some of these results are doubtful; see the notes after them.", "structure": {"cell": {"a": 9.812, "c": 6.507}, "sites": [["La", "6g", 0.3811, 0, 0.25], ["Hf", "2b", 0, 0, 0], ["Bi", "4d", "1/3", "2/3", 0], ["Bi", "6g", 0.7416, 0, 0.25]], "relaxed_in": "r²SCAN+rVV10", "starting_structure": "a measured one from the Crystallography Open Database"}, "values": {"replaces": "Hf", "heat_of_solution_from_its_element_eV": 1.29, "chemical_potential_of_the_replaced_atom_for_that_heat_from_its_element_eV": -0.98, "heat_of_solution_at_saturation_eV": 1.29, "change_of_volume_Å3_per_solute_atom": -5.2}, "ground_state": {"method": "r²SCAN+rVV10", "program": "dft", "energy_above_hull_meV_per_atom": 0, "magnetic_order": "none"}, "notes_on_the_results": {"notes": ["Its heat of solution on Hf is 1.29 eV, counted from fcc Cu (space group Fm-3m). That is for the growth of the host that favours the solute most, with a chemical potential, counted from the element at 0 K, of −0.98 eV for Hf, in equilibrium with solid LaBi from the Materials Project and solid LaBi₂ from our own calculations. The heat would be 1.40 eV on Bi2, 1.54 eV on La and 1.57 eV on Bi1, in the growth that favours each. So those differences needn't be site preferences. The Cu prefers the site of Hf to that of La by 0.46 eV where the host is grown poorest in Hf, the site of Bi2 to that of Hf by 0.76 eV where it is poorest in Bi, and the site of La to that of Hf by 0.09 eV where it is poorest in La. None of the compounds of Cu that were calculated would form first in that growth, so the heat at saturation is the same. The higher the heat at saturation, the less dissolves.", "With the Cu on Hf, relaxing moves the nearest atoms: 6 Bi by 0.05 Å inwards; 2 Hf by 0.10 Å inwards. The Cu stays on the site, and as nearest neighbours has 6 Bi at 2.96 Å and 2 Hf at 3.15 Å. By the cell's stress and the host's bulk modulus, each atom of Cu would shrink the crystal by 5.2 Å³, or 17% of a mean atom's volume. The Cu has next to no moment.", "On Bi2 the Cu would change the volume by −6.9 Å³, and has 2 Hf at 2.73 Å, 5 La at 3.16 to 3.98 Å and 4 Bi at 3.96 Å. On La it would change the volume by −3.0 Å³, ends 1.39 Å off the site, and has 3 Bi at 2.64 to 2.67 Å and 1 Hf at 2.71 Å. On Bi1 it would change the volume by −10.9 Å³, and has 2 Bi at 2.87 Å and 6 La at 3.56 Å.", "No site between the atoms was calculated. Each cell was relaxed again after the Cu had been pushed 0.3 Å off its place, so that no symmetry could hold it. That lowered the cell's energy by 0.11 eV for the lone Cu on La, and the results above are for that form. A lower form may still have been missed. Zero-point motion and the entropy of vibrations are left out."]}, "run_times": {"this_property": ["Choice of a supercell: 2 s on 16 vCPUs (AMD EPYC).", "r²SCAN+rVV10 single point (18 atoms, 324 k-points): 46 s on 4 vCPUs (AMD EPYC 9R45).", "r²SCAN+rVV10 single point, 12 runs: from 21 s (18 atoms, 324 k-points) to 7.3 min (54 atoms, 108 k-points) on 16 vCPUs (AMD EPYC), summing to 28 min.", "r²SCAN+rVV10 relaxation in a fixed cell, 13 runs (54 atoms, 18 k-points): from 39 s (4 steps) to 5.3 min (6 steps) on 16 vCPUs, summing to 25 min.", "Together these used 14 vCPU-hours.", "Its runs, timed or not, include those on the perfect crystal, but not any shared ones behind its elements' energies and its competing phases."]}}